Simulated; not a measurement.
{"formula": "SrZnVF6", "space_group": "P312", "property": "relaxed structure and formation energy", "method": {"name": "r²SCAN+U (U = 1 eV on V)", "program": "dft", "known_error": "On oxides and halides with a U in our tests, it missed measured formation enthalpies by 0.03 eV per atom and volumes by 1% on average. Its competing phases and elements may have used any of our builds. Put on one zero, their energies agreed within 0.13 meV per atom in nine of ten, but about one magnetic run in fifty ended in another state."}, "notes": ["A learned potential took the relaxation's first steps, and DFT finished it. No distortion of lower symmetry was looked for, except any that an order of spins or orbitals brings, so the crystal may be unstable against one.", "The hull is built from a list of measured and predicted phases of these elements, in the same method. Most of those were relaxed by a learned potential and then loosely by DFT, which in a few left the potential's cell as it was.", "The energies of the metals with a U, and of O₂, F₂ and Cl₂, each have a shift that is fitted to measured formation enthalpies.", "In our tests on fluorides of Cr and Co, the method favoured the metal's higher valence by about 0.2 eV per metal atom, which bears on the energy above the hull.", "The formation energy is relative to fcc Sr (ferromagnetic in r²SCAN, unlike the real metal; the moments lower that metal by about 8 meV per Sr atom), hcp Zn, V's fitted energy and F₂'s fitted energy.", "Our list of phases has no other structure of this formula, so none was compared.", "In our tests on five chlorides and bromides, the gap in r²SCAN with a U was up to 1.5 eV too narrow. We have tested no fluoride, whose gap may be several eV too narrow.", "r²SCAN+U can choose the wrong magnetic order, or give one to a crystal that really has none."], "caution": "Some of these results are doubtful; see the notes after them.", "structure": {"cell": {"a": 5.391, "c": 5.187}, "sites": [["Sr", "1a", 0, 0, 0], ["Zn", "1d", "1/3", "2/3", 0.5], ["V", "1f", "2/3", "1/3", 0.5], ["F", "6l", 0.007, 0.3628, 0.2852]], "relaxed_in": "r²SCAN+U (U = 1 eV on V)", "before_relaxation": {"source": "a calculated one from the Alexandria database", "space_group": "P312", "cell": {"a": 5.497, "c": 5.22}, "sites": [["Sr", "1a", 0, 0, 0], ["Zn", "1d", "1/3", "2/3", 0.5], ["V", "1f", "2/3", "1/3", 0.5], ["F", "6l", 0.0066, 0.3611, 0.2839]]}}, "values": {"formation_energy_eV_per_atom": -3.261, "energy_above_hull_meV_per_atom": 32, "band_gap_eV": 1.85, "gap_is_direct": false, "least_direct_gap_eV": 1.88, "density_g_per_cm3": 4.04, "volume_Å3_per_atom": 14.5, "magnetic_order": "ferromagnetic", "kind_of_order_is_decided_in_this_method": false, "net_moment_μB_per_formula_unit": 3.0, "dimensions_of_bonding": 3, "is_polar": false, "nearest_neighbours_Å": {"Zn–F": 2.03, "V–F": 2.08, "Sr–F": 2.44}, "neighbours": {"Sr": "6 F at 2.44 Å [SrF₆ octahedron, angles 87 to 94°]", "Zn": "6 F at 2.03 Å [ZnF₆ octahedron, angles 83 to 93°]", "V": "6 F at 2.08 Å [VF₆ octahedron, angles 81 to 94°]", "F": "1 Zn at 2.03 Å, 1 V at 2.08 Å (Zn–F–V 98°) and 1 Sr at 2.44 Å"}, "shortest_distances_of_other_pairs_Å": {"Zn–V": 3.11}, "lowest_mixture_of_other_formulas": [{"formula": "Sr2VF7", "space_group": "P2_1/c", "share_of_atoms": 0.556, "formation_energy_eV_per_atom": -3.856, "structure_is_by_analogy": true}, {"formula": "ZnF2", "space_group": "P4_2/mnm", "share_of_atoms": 0.25, "formation_energy_eV_per_atom": -2.605, "structure_is_from": "the Materials Project"}, {"formula": "VF2", "space_group": "P4_2/mnm", "share_of_atoms": 0.167, "formation_energy_eV_per_atom": -2.998, "structure_is_from": "the Materials Project"}, {"formula": "Zn", "share_of_atoms": 0.028}], "energy_above_that_mixture_meV_per_atom": 32}, "notes_on_the_results": {"notes": ["Another state ties with parallel spins, which are shown by convention.", "The lowest orders that were compared lie within 1 meV per magnetic atom of each other, so in this method the crystal would order only below about 10 K, if at all, unless other pairs of spins couple more strongly.", "Through its 6 F, Sr shares corners with 6 Zn and 6 V. Through its 6 F, Zn shares edges with 3 V, and corners with 6 Sr. Through its 6 F, V shares edges with 3 Zn, and corners with 6 Sr.", "The magnetic order is undecided, since the lowest states are too close to rank with confidence.", "The gap depends on the order: in r²SCAN+U and on the same k-points, another state, with opposed spins and no net moment, has a gap that is 0.09 eV wider.", "Occupations of the d shells' natural orbitals, out of 1 for each spin, with U = 1 eV on V: V, majority 1.00 × 2, 0.99, 0.11 × 2 and minority 0.10 × 2, 0.04 × 2, 0.03.", "The band gap is indirect, from a point near k = (0, 0, 0.41) to Γ. Both edges of the gap belong to the majority spin. The least direct gap within one spin lies at Γ. Here k is in the reciprocal axes of the conventional cell."]}, "run_times": {"relaxation_and_ground_state": ["The learned potential PET-OMat, first guess at the structure, which DFT may not use (9 atoms): 10 s on 4 vCPUs (AMD EPYC).", "r²SCAN+U single point, 8 runs: from 3 s (9 atoms, 4×4×4 k-mesh, light settings) to 21 s (9 atoms, 384 k-points, spin-polarised) on 4 vCPUs, summing to 81 s.", "r²SCAN+U single point, 2 runs (spin-polarised): 12 s (36 atoms, 16 k-points, light settings) and 35 s (18 atoms, 192 k-points) on 16 vCPUs (AMD EPYC).", "r²SCAN+U relaxation (9 atoms, 81 k-points, spin-polarised, 6 steps): 22 s on 4 vCPUs (Intel Xeon).", "r²SCAN+U single point with band energies (9 atoms, 384 k-points, bands at 66 k-points, spin-polarised): 14 s on 16 vCPUs (AMD EPYC).", "r²SCAN+U single point with band energies (9 atoms, 384 k-points, bands at 21 k-points, spin-polarised): 46 s on 4 vCPUs (Intel Xeon).", "Together these used 27 vCPU-minutes."]}}